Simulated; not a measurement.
{"formula": "CuMoO4", "space_group": "P-1", "property": "dielectric response", "method": {"name": "r²SCAN finite displacements for the vibrations and the Born charges, by forces and Berry phases, and HSE06 perturbation theory for the electronic permittivity, at 0 K, in its magnetic order", "program": "dft", "known_error": "In our tests of this method on magnetic insulators in which HSE06 gave a value, most of them with a U, the electronic permittivity was typically 5% from the measured one (12 crystals, whose mean errors reached 10%), and the static one typically 7% (15, many measured at room temperature, whose mean errors reached 21%)."}, "notes": ["Perturbation theory here doesn't take r²SCAN with spin, so the electronic permittivity is HSE06's, on the same structure.", "The indices and the reflectance, at normal incidence, hold well below the gap and above the vibrations, and the polarisability is by Clausius and Mossotti's relation. A single permittivity is a mean over directions, and the single index and the reflectance follow from the mean electronic permittivity. The principal indices are listed lowest first, and the birefringence is their spread.", "Tensors have x along a and y in the plane of a and b, and a Born tensor is that of the atom at its site's listed position, with a row for each direction of the field. An element's sites are numbered in the structure's order.", "The listed frequencies are harmonic, at Γ and transverse, with each degenerate set given once. Stability away from Γ wasn't calculated.", "The remaining notes are on the crystal's structure and ground state.", "A crystal with this formula and space group has been made, but this one began from another, predicted structure, and needn't have the same arrangement of atoms.", "r²SCAN can choose the wrong magnetic order, or give one to a crystal that really has none."], "caution": "Some of these results are doubtful; see the notes after them.", "structure": {"cell": {"a": 5.183, "b": 5.304, "c": 5.775, "alpha": 113.23, "beta": 92.8, "gamma": 96.07}, "sites": [["Cu", "2i", 0.2389, 0.0418, 0.1485], ["Mo", "2i", 0.2418, 0.4452, 0.7951], ["O", "2i", 0.0743, 0.7356, 0.2177], ["O", "2i", 0.159, 0.7697, 0.7995], ["O", "2i", 0.3414, 0.263, 0.4998], ["O", "2i", 0.4005, 0.306, 0.0285]], "relaxed_in": "r²SCAN", "starting_structure": "a calculated one from the Open Quantum Materials Database"}, "values": {"static_permittivity": 10.2, "electronic_permittivity": 4.7, "ionic_permittivity": 5.47, "refractive_index": 2.17, "principal_refractive_indices": [2.056, 2.155, 2.287], "birefringence": 0.231, "reflectance_below_the_gap": 0.136, "electronic_polarisability_Å3_per_formula_unit": 9.52, "static_permittivity_tensor": [[11.4, 0.1, -0.96], [0.1, 11.1, 0.28], [-0.96, 0.28, 7.99]], "electronic_permittivity_tensor": [[4.42, 0.29, -0.14], [0.29, 5.12, 0.13], [-0.14, 0.13, 4.56]], "born_charges_e": [{"site": "Cu", "mean": 2.34, "tensor": [[1.66, 0.56, -0.53], [0.3, 2.95, 0.43], [0.02, 0.14, 2.39]]}, {"site": "Mo", "mean": 5.63, "tensor": [[5.88, 0.19, 0.16], [0.64, 5.94, -0.47], [-0.6, 0.46, 5.07]]}, {"site": "O1", "mean": -2.0, "tensor": [[-2.75, -1.35, 0.48], [-1.79, -2.27, 0.14], [0.29, -0.05, -0.99]]}, {"site": "O2", "mean": -1.92, "tensor": [[-1.27, 0.69, 0.22], [0.95, -3.49, -0.68], [0.02, -0.72, -1.0]]}, {"site": "O3", "mean": -1.8, "tensor": [[-0.96, 0.05, 0.67], [0.05, -0.64, -0.16], [1.04, -0.55, -3.8]]}, {"site": "O4", "mean": -2.24, "tensor": [[-2.57, -0.14, -0.99], [-0.16, -2.49, 0.74], [-0.77, 0.73, -1.68]]}], "infrared_active_frequencies_cm-1": [131, 175, 218, 252, 276, 295, 312, 377, 411, 447, 494, 589, 713, 807, 910], "permittivity_that_each_adds": [0.45, 0.14, 1.06, 0.19, 0.19, 0.38, 0.13, 0.06, 0.27, 0.27, 0.5, 0.64, 0.61, 0.34, 0.24], "other_optical_frequencies_cm-1": [90, 124, 147, 173, 190, 214, 242, 285, 296, 361, 374, 406, 477, 544, 676, 717, 783, 926], "highest_polar_longitudinal_frequency_cm-1": 1004}, "ground_state": {"method": "r²SCAN", "program": "dft", "energy_above_hull_meV_per_atom": 28, "magnetic_order": "antiferromagnetic"}, "notes_on_the_results": {"notes": ["Of the 5.47 that the ions add to the mean permittivity, 1.06 comes from the vibration at 218 cm⁻¹ (kinetic energy 78% O and 18% Cu), 0.64 from that at 589 cm⁻¹ (85% O and 14% Mo) and 0.61 from that at 713 cm⁻¹ (82% O and 17% Mo). The lowest vibration that adds 0.1 or more is at 131 cm⁻¹ (68% Cu, 21% Mo and 11% O), and adds 0.45. The polar vibrations' mean frequency, weighted by what each adds and taken over inverse squares, is 273 cm⁻¹.", "The lowest optical vibration's kinetic energy is 54% Mo, 26% O and 20% Cu, and the highest one's 90% O.", "Where the gap without exact exchange is narrow or closed, as it is here, HSE06's electronic permittivity can be far off.", "The structure's symmetry forbids piezoelectricity.", "For comparison, the crystal was relaxed again and calculated wholly in PBEsol, with a U of 7 eV on Cu and 4.38 eV on Mo. Its volume there is the same. Its gap on the k-mesh is then 1.81 eV. That gives a mean electronic permittivity of 5.88 and a static one of 12.1, with the lowest vibration at 94 cm⁻¹. That relaxation, and any run in PBEsol with phonons or Berry phases, count in this record's times, but not in its values.", "The remaining notes are on the crystal's structure and ground state.", "The crystal lies 28 meV per atom above another structure of this formula, a measured one (COD 1535336) in space group P-1 too but with its atoms arranged differently.", "Without a U, the gap in r²SCAN of a compound with moments on an open d shell can be several times too narrow."]}, "run_times": {"this_property": ["r²SCAN finite-difference Γ-point phonons with their ground state (24 atoms, 90 k-points, spin-polarised): 14 min on 16 vCPUs (AMD EPYC).", "r²SCAN single point with Berry-phase polarisation, 37 runs (24 atoms, 196 k-points, spin-polarised): 27 s to 1.7 min each on 16 vCPUs (AMD EPYC), summing to 48 min.", "HSE06 single point (24 atoms, 32 k-points, spin-polarised): 55 s on 16 vCPUs (AMD EPYC).", "HSE06 DFPT permittivity and Born charges with their ground state (24 atoms, 32 k-points, further k-points of its own for the field's response, spin-polarised): 9.8 min on 32 vCPUs (AMD EPYC).", "PBEsol+U single point, 4 runs (24 atoms, spin-polarised): from 13 s (24 k-points, light settings) to 23 s (36 k-points) on 4 vCPUs (AMD EPYC), summing to 70 s.", "PBEsol+U single point (24 atoms, 144 k-points, spin-polarised): 19 s on 16 vCPUs (AMD EPYC).", "PBEsol+U search for the lowest filling of the orbitals, 2 runs (24 atoms, 12 k-points, spin-polarised, light settings): 10 to 27 s each on 4 vCPUs (AMD EPYC).", "PBEsol+U relaxation (24 atoms, 36 k-points, spin-polarised, 7 steps): 22 s on 16 vCPUs (AMD EPYC).", "PBEsol+U single point with band energies, 3 runs (24 atoms, 144 k-points, spin-polarised): from 18 s (bands at 15 k-points) to 45 s (bands at 142 k-points) on 16 vCPUs (AMD EPYC), summing to 1.7 min.", "PBEsol+U DFPT Γ-point phonons, permittivity and Born charges with their ground state (24 atoms, 60 k-points, further k-points of its own for the field's response, spin-polarised): 3.1 min on 16 vCPUs (AMD EPYC).", "Together these used 24 vCPU-hours."]}}